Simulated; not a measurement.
{"formula": "Ge2TeSe", "space_group": "Pm", "property": "point defect", "of": {"defect": "Te on Ge's site", "site": ["Ge", "1b", 0.4645, 0.5, 0.4688]}, "method": {"name": "HSE06 supercell at one k-point, with the atoms held where r²SCAN+rVV10 left them after a search in PBEsol, and corrected for its size", "program": "VASP 6.6.1, with our DFT code for the band gap and the permittivities, and pydefect 0.10.1 for the correction", "known_error": "This sort of defect wasn't checked systematically, but donors' levels deeper than 0.1 eV were 0.3 eV from measured ones on average, and anion vacancies' 0.5 eV; those tests had no host whose gap r²SCAN closes."}, "notes": ["Only the nearest neighbours are listed, so longer bonds may be left out."], "caution": "Some of these results are doubtful; see the notes after them.", "structure": {"cell": {"a": 4.276, "b": 4.045, "c": 5.91, "beta": 94.32}, "sites": [["Ge", "1a", 0, 0, 0], ["Ge", "1b", 0.4645, 0.5, 0.4688], ["Te", "1a", 0.9223, 0, 0.5162], ["Se", "1b", 0.3965, 0.5, 0.03]], "relaxed_in": "r²SCAN+rVV10", "starting_structure": "an ordered model of a disordered alloy, made by putting other elements into a structure from the Materials Project or the Crystallography Open Database and relaxing it with the learned potential PET-OMat"}, "values": {"host_band_gap_eV": 0.2, "stable_charges": [0], "further_charges_may_be_stable": true, "transition_levels": []}, "ground_state": {"method": "r²SCAN+rVV10", "program": "our DFT code", "energy_above_hull_meV_per_atom": 58, "magnetic_order": "none"}, "notes_on_the_results": {"notes": ["Charges from +2 to 0 were calculated, in a supercell of 48 atoms whose images lie 11.1 Å apart. There, at one mean-value k-point, away from Γ, VASP relaxed ten defect structures with PBEsol, and then, with r²SCAN+rVV10, the best at each charge that the defect held. A relaxation stops, often at its first step in the second functional, once it is predicted to gain under 4 meV more in the first or 8 meV in the second, and that gain is counted. One that runs out of steps may have up to 50 meV left. The size correction (after Kumagai and Oba) uses a static permittivity of 37 to 99 by axis, from our DFT code's perturbation theory with r²SCAN. That functional gives this crystal next to no gap, so the permittivity is a rough one, from a coarse k-mesh that avoids the points of high symmetry. Of two sites it is on the one that is lowest at a charge of +2, by 0.12 eV in PBEsol. Its other charges were started only there, and on another site its levels may differ.", "VASP then ran HSE06 on one of the defect's structures and on the perfect cell, with the atoms held. Those are the states that were stable in r²SCAN or might become so, and the hybrid hasn't tested any other charge. The valence-band top is the perfect cell's highest level, moved by r²SCAN's step from its k-point to the true top, and the gap of 0.2 eV is HSE06's by our DFT code. Spin–orbit coupling is left out, and may narrow that gap by up to a few tenths of an eV.", "The defect is neutral at every Fermi level, with no level found in the gap. No positive state was found to be stable in the gap. No negative state was found to be stable in the gap.", "Counting from the valence-band top, the study from r²SCAN+rVV10's energies, in the same gap, has no level in the gap.", "At a charge of 0, it has 4 Te at 2.93 to 3.12 Å and 2 Se at 3.38 to 3.43 Å, where Ge had 2 Se at 2.59 to 3.35 Å and 4 Te at 2.81 to 3.10 Å, and lies 0.3 Å off the site.", "No run was made at a negative charge, since the search stops where PBEsol shows no level of the defect's own for more electrons, so such a state isn't ruled out.", "In r²SCAN+rVV10 the crystal's bands meet or nearly do, so its step to the valence-band top is rough.", "The remaining notes are on the crystal's structure and ground state.", "The ground state's bands, in r²SCAN+rVV10, touch or overlap only slightly, and that functional can close a real gap."]}, "run_times": {"this_property": ["Our DFT code, r²SCAN single point, 2 runs (4 atoms): 5 s (90 k-points) and 8 s (350 k-points) on 4 vCPUs (AMD EPYC).", "Our DFT code, r²SCAN single point with band energies, 6 runs (4 atoms): from 6 s (216 k-points, bands at 20 k-points) to 15 s (216 k-points, bands at 339 k-points) on 4 vCPUs (AMD EPYC), summing to 53 s.", "Our DFT code, r²SCAN single point with band energies (4 atoms, 216 k-points, bands at 2,024 k-points): 24 s on 16 vCPUs (AMD EPYC).", "Our DFT code, HSE06 single point with band energies, 4 runs (4 atoms, 168 k-points): from 54 s (bands at 3 k-points) to 3.1 min (bands at 9 k-points) on 16 vCPUs, summing to 6.4 min.", "Our DFT code, r²SCAN DFPT permittivity and Born charges with their ground state (4 atoms, 72 k-points): 79 s on 4 vCPUs (AMD EPYC).", "Our DFT code, r²SCAN DFPT Γ-point phonons with their ground state (4 atoms, 72 k-points): 3.1 min on 4 vCPUs (AMD EPYC).", "pydefect, finite-size charge corrections, 6 runs: 2 to 3 s each on 4 vCPUs, summing to 16 s.", "Its runs, timed or not, include those on the perfect crystal, and the semilocal search for the defect's structures."]}}